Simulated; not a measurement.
{"material": "amorphous SiO₂/largely crystalline HfO₂ with an oxide layer of 50% In and 50% Sn", "family": "dipole layers between amorphous silica and largely crystalline hafnia", "design": {"dopant": "Sn", "codopant": "In", "share": 50}, "added_cations_1e14_per_cm2": {"In": 3.63, "Sn": 3.63}, "method": "Learned potentials made this structure. NEP89 quenched the two films, and PET-MAD relaxed them, and then, with every mass set to 25 u, melted the middle of the stack at 5000 K, held it at 3200 K for 4.5 ps, cooled it to 1400 K in 9 ps and then to 100 K, and relaxed it. r²SCAN at 500 eV (PAW, Γ point, dipole correction) then relaxed it for up to 12 steps, towards 0.12 eV/Å. Atoms tagged 0 stayed where the potentials put them, and those tagged 2 moved as one body. The undoped stacks' and crystalline oxides' values were calculated beforehand in the DFT code, with the same PAW files. A threshold shift is the vacuum step of a blank, which is the same stack with a layer of HfO₂, less this stack's.", "check_against_measurements": "This method missed its check: for six elements, differences between mean shifts were 0.32 V off, where 0.25 was allowed and predicting no change gives 0.44. That supports a large change's direction, and not its size. The other quantities are unchecked. No measured shift was compared for In. No measured shift was compared for Sn.", "limits": "There is no silicon channel, gate metal or fixed charge, and the layer was put at the interface by hand. The potentials have no explicit long-range electrostatics. PET-MAD's energies favour large dipoles more than r²SCAN's do, so it probably exaggerates differences between layers. The slab's free faces can set its gap. The melt's height is fixed by an assumed volume for each oxide, which the added thickness mostly repeats.", "note": "This is one small glass. Its step scatters from glass to glass by 0.6 to 1.2 V, depending on the layer, so only the mean of many is a prediction. A state's shares are as the DFT code divides it among the atoms, and another division would give other shares.", "zero_of_the_shifts": "The blank only adds HfO₂ to HfO₂, which should shift nothing, yet its vacuum step lies 0.26 ± 0.05 V from that of the stack with no layer, for an unknown cause. So the zero of these shifts is unsure by about that much, and those from the blank were mostly more negative than the measured ones. This layer's mean shift is negative from the blank and positive from the stack with no layer, so the calculation doesn't show which way it moves a threshold.", "threshold_shift_of_all_cells_V": {"mean": -0.106, "standard_error": 0.069, "cells": 125, "mean_from_the_stack_with_no_layer": 0.149}, "r2SCAN": {"vacuum_step_hafnia_less_silica_eV": -1.43, "slab_gap_eV": 2.222, "highest_filled_state_shares": {"O": 0.95, "Si": 0.0, "Hf": 0.05, "In": 0.0, "Sn": 0.0}, "lowest_empty_state_shares": {"O": 0.58, "Si": 0.02, "Hf": 0.03, "In": 0.13, "Sn": 0.25}, "threshold_shift_V": 0.26, "largest_force_left_eV_per_angstrom": 0.054, "dopants": {"In": {"effective_coordination_number": 4.41, "oxygen_bond_angstrom": 2.126, "share_of_its_oxygens_on_Si": 0.31, "share_of_its_oxygens_on_Hf": 0.75}, "Sn": {"effective_coordination_number": 4.33, "oxygen_bond_angstrom": 1.993, "share_of_its_oxygens_on_Si": 0.27, "share_of_its_oxygens_on_Hf": 0.53}}, "Si_O_Si_bridges": 42, "oxygens_on_one_Si": 12, "O_O_bonds": 0}, "structure_from_the_learned_potentials": {"cell_angstrom": [10.5, 10.5, 29.0], "elements": "O O O O O Si Si O O O O O O O Si O O Si O O O Si Si Si Si O O Si O O O Si O Si O O O O O O O Si O O O Si O Si O O Si Si O O Si O Si O O Si Si O O O Si O Si O O Si O Si Hf Hf Hf Hf Hf O O O O Hf O O Hf O Hf Hf Hf O O O O Hf O Hf O O O O O O O O O O O O O O O Hf Hf O Hf O Hf O O O Hf O Hf O O O O Hf O Hf O Hf Hf Hf O O O O O O O O O Hf In In O O In Sn O O O O O O Sn O Sn O O O Sn O In O", "tags": "1110111100111110000111101000101100000110110110000100000100101100011000012121212121222121221112221112222122112112122122121111221111112122122122111111111111111111111111", "positions_angstrom": [[4.447, 1.802, 17.538], [2.694, 7.33, 10.269], [2.112, 4.736, 9.935], [6.349, 4.383, 5.647], [7.04, 8.837, 9.337], [2.83, 5.821, 10.895], [0.821, 5.064, 12.948], [5.581, 7.047, 11.524], [3.03, 7.819, 5.999], [0.044, 4.913, 8.377], [0.335, 0.525, 9.308], [5.173, 2.599, 10.208], [7.614, 9.462, 11.956], [6.747, 4.649, 10.951], [2.825, 1.644, 17.348], [4.617, 9.996, 6.168], [5.6, 1.878, 5.653], [1.66, 4.864, 8.434], [2.139, 3.711, 7.401], [2.138, 5.814, 12.351], [8.069, 6.989, 10.921], [5.357, 3.842, 11.202], [2.487, 8.699, 9.353], [7.954, 4.515, 5.911], [6.674, 6.225, 10.611], [3.749, 8.804, 8.348], [10.024, 2.492, 7.333], [2.183, 3.877, 5.78], [4.219, 4.989, 11.089], [4.959, 3.397, 7.726], [1.987, 2.798, 16.565], [10.288, 2.754, 11.13], [3.728, 3.622, 5.351], [8.817, 10.15, 6.047], [9.662, 0.844, 5.316], [1.021, 2.878, 5.185], [1.15, 9.013, 8.346], [5.442, 3.302, 12.722], [6.305, 6.381, 9.047], [2.187, 6.271, 7.838], [1.313, 4.012, 14.181], [5.223, 3.766, 14.258], [5.723, 0.973, 8.126], [9.517, 8.886, 10.106], [2.461, 9.992, 10.359], [6.803, 7.678, 8.198], [1.872, 5.429, 5.372], [10.202, 9.527, 8.83], [5.679, 7.827, 7.029], [4.307, 2.614, 14.955], [5.149, 3.364, 6.099], [10.038, 2.383, 5.705], [9.385, 9.998, 7.548], [8.171, 4.303, 7.527], [5.798, 0.552, 6.544], [3.11, 1.576, 8.971], [9.48, 3.697, 8.275], [8.848, 3.365, 5.165], [1.31, 2.08, 10.928], [4.233, 8.568, 6.834], [8.017, 8.6, 10.657], [9.414, 3.065, 9.771], [7.244, 10.468, 6.164], [8.555, 5.945, 5.395], [9.135, 7.288, 6.114], [10.277, 6.156, 13.459], [4.668, 2.104, 8.748], [8.223, 7.359, 7.473], [0.26, 7.228, 6.292], [1.817, 6.752, 6.327], [8.934, 8.699, 5.312], [1.817, 0.935, 9.86], [0.967, 1.37, 23.399], [5.832, 4.503, 19.61], [3.561, 3.12, 22.314], [4.473, 8.237, 19.587], [8.809, 6.62, 22.291], [1.047, 3.547, 19.773], [2.445, 4.868, 22.018], [6.433, 2.633, 19.849], [7.69, 4.871, 22.006], [9.047, 6.774, 14.874], [4.932, 3.124, 23.787], [7.374, 10.114, 23.824], [6.226, 1.368, 23.41], [8.898, 10.302, 20.231], [3.562, 6.622, 22.311], [7.797, 4.19, 16.934], [8.807, 10.12, 22.29], [2.118, 3.117, 23.835], [5.816, 4.4, 17.688], [3.984, 3.446, 20.0], [9.24, 4.034, 15.298], [6.226, 4.87, 23.407], [10.176, 3.119, 23.766], [0.971, 4.867, 23.401], [7.863, 4.892, 18.981], [9.943, 1.127, 18.177], [6.039, 6.99, 19.319], [4.971, 1.376, 21.829], [4.972, 8.37, 21.827], [7.375, 6.62, 23.822], [2.117, 6.62, 23.828], [2.431, 1.45, 18.885], [7.691, 8.369, 22.003], [10.218, 1.373, 21.809], [3.89, 10.095, 20.228], [9.102, 2.83, 20.157], [10.219, 8.374, 21.811], [8.704, 8.751, 14.832], [0.772, 6.453, 19.326], [6.228, 8.367, 23.406], [7.802, 7.002, 18.508], [7.374, 3.121, 23.824], [0.97, 8.371, 23.398], [3.584, 6.56, 20.21], [3.56, 10.123, 22.31], [4.93, 10.123, 23.782], [8.967, 6.736, 20.177], [2.116, 10.12, 23.831], [0.536, 1.422, 19.842], [9.859, 4.234, 17.689], [4.704, 1.363, 19.644], [7.981, 6.236, 16.625], [10.177, 6.621, 23.765], [4.931, 6.621, 23.787], [2.311, 5.382, 17.289], [10.388, 8.47, 19.583], [2.792, 7.99, 15.156], [0.7, 4.445, 16.23], [6.593, 3.55, 15.153], [9.912, 4.793, 19.663], [8.808, 3.121, 22.291], [7.94, 1.263, 19.21], [2.443, 1.372, 22.016], [10.219, 4.868, 21.813], [6.22, 0.208, 19.041], [2.446, 8.374, 22.017], [4.969, 4.874, 21.828], [3.587, 8.132, 17.896], [10.175, 10.126, 23.764], [7.69, 1.369, 22.012], [5.393, 8.677, 13.894], [5.929, 1.706, 16.08], [0.235, 10.487, 16.617], [2.482, 4.989, 19.382], [7.398, 6.402, 13.875], [5.438, 10.334, 15.767], [9.023, 2.304, 14.131], [7.219, 9.649, 13.897], [7.527, 2.11, 17.264], [8.833, 8.6, 18.281], [0.346, 6.426, 16.007], [9.399, 1.935, 12.19], [0.78, 8.771, 17.566], [3.012, 0.366, 13.616], [2.027, 7.356, 16.898], [0.128, 1.227, 14.989], [5.563, 6.754, 13.443], [2.502, 0.341, 16.384], [0.121, 4.191, 11.805], [1.016, 10.015, 20.037], [3.74, 9.678, 14.98], [7.362, 1.035, 14.484], [2.123, 1.976, 14.459], [4.622, 5.277, 14.298]]}, "structure_after_r2SCAN": {"cell_angstrom": [10.5, 10.5, 29.0], "elements": "O O O O O Si Si O O O O O O O Si O O Si O O O Si Si Si Si O O Si O O O Si O Si O O O O O O O Si O O O Si O Si O O Si Si O O Si O Si O O Si Si O O O Si O Si O O Si O Si Hf Hf Hf Hf Hf O O O O Hf O O Hf O Hf Hf Hf O O O O Hf O Hf O O O O O O O O O O O O O O O Hf Hf O Hf O Hf O O O Hf O Hf O O O O Hf O Hf O Hf Hf Hf O O O O O O O O O Hf In In O O In Sn O O O O O O Sn O Sn O O O Sn O In O", "tags": "1110111100111110000111101000101100000110110110000100000100101100011000012121212121222121221112221112222122112112122122121111221111112122122122111111111111111111111111", "positions_angstrom": [[4.473, 1.897, 17.47], [2.688, 7.346, 10.257], [2.113, 4.737, 9.931], [6.349, 4.383, 5.647], [7.03, 8.853, 9.322], [2.848, 5.834, 10.862], [0.825, 5.105, 12.892], [5.568, 7.075, 11.526], [3.03, 7.819, 5.999], [0.044, 4.913, 8.377], [0.338, 0.529, 9.306], [5.19, 2.612, 10.196], [7.614, 9.512, 11.939], [6.771, 4.675, 10.971], [2.849, 1.741, 17.294], [4.617, 9.996, 6.168], [5.6, 1.878, 5.653], [1.66, 4.864, 8.434], [2.139, 3.711, 7.401], [2.173, 5.817, 12.323], [8.052, 7.03, 10.933], [5.371, 3.87, 11.169], [2.486, 8.713, 9.348], [7.954, 4.515, 5.911], [6.667, 6.25, 10.627], [3.749, 8.804, 8.348], [10.024, 2.492, 7.333], [2.183, 3.877, 5.78], [4.252, 5.027, 11.002], [4.959, 3.397, 7.726], [2.005, 2.885, 16.504], [10.291, 2.771, 11.112], [3.728, 3.622, 5.351], [8.817, 10.15, 6.047], [9.662, 0.844, 5.316], [1.021, 2.878, 5.185], [1.15, 9.013, 8.346], [5.397, 3.344, 12.692], [6.31, 6.39, 9.058], [2.187, 6.271, 7.838], [1.304, 4.059, 14.125], [5.222, 3.837, 14.222], [5.723, 0.973, 8.126], [9.51, 8.896, 10.102], [2.462, 10.007, 10.349], [6.803, 7.678, 8.198], [1.872, 5.429, 5.372], [10.202, 9.527, 8.83], [5.679, 7.827, 7.029], [4.325, 2.68, 14.931], [5.149, 3.364, 6.099], [10.038, 2.383, 5.705], [9.385, 9.998, 7.548], [8.171, 4.303, 7.527], [5.798, 0.552, 6.544], [3.115, 1.585, 8.967], [9.48, 3.697, 8.275], [8.848, 3.365, 5.165], [1.314, 2.1, 10.91], [4.233, 8.568, 6.834], [8.003, 8.636, 10.645], [9.403, 3.063, 9.764], [7.244, 10.468, 6.164], [8.555, 5.945, 5.395], [9.135, 7.288, 6.114], [10.302, 6.226, 13.378], [4.673, 2.107, 8.744], [8.223, 7.359, 7.473], [0.26, 7.228, 6.292], [1.817, 6.752, 6.327], [8.934, 8.699, 5.312], [1.819, 0.947, 9.85], [1.037, 1.518, 23.319], [5.873, 4.654, 19.527], [3.632, 3.268, 22.234], [4.502, 8.374, 19.501], [8.88, 6.768, 22.21], [1.081, 3.681, 19.692], [2.515, 5.017, 21.938], [6.481, 2.786, 19.77], [7.76, 5.019, 21.926], [9.084, 6.867, 14.798], [5.002, 3.272, 23.707], [7.444, 10.263, 23.744], [6.296, 1.517, 23.33], [8.974, 10.468, 20.148], [3.632, 6.77, 22.231], [7.822, 4.325, 16.864], [8.878, 10.268, 22.21], [2.189, 3.266, 23.755], [5.837, 4.524, 17.606], [4.033, 3.591, 19.926], [9.254, 4.151, 15.232], [6.297, 5.018, 23.327], [10.247, 3.268, 23.686], [1.041, 5.016, 23.321], [7.892, 5.043, 18.906], [9.989, 1.272, 18.09], [6.079, 7.162, 19.2], [5.042, 1.524, 21.748], [5.042, 8.518, 21.747], [7.446, 6.768, 23.742], [2.187, 6.769, 23.747], [2.474, 1.59, 18.836], [7.761, 8.518, 21.923], [10.289, 1.522, 21.729], [3.957, 10.237, 20.141], [9.145, 2.979, 20.079], [10.29, 8.522, 21.731], [8.734, 8.848, 14.787], [0.824, 6.582, 19.234], [6.298, 8.516, 23.326], [7.85, 7.156, 18.42], [7.445, 3.269, 23.744], [1.041, 8.519, 23.318], [3.645, 6.687, 20.127], [3.63, 10.271, 22.23], [5.001, 10.271, 23.702], [9.019, 6.887, 20.084], [2.186, 10.269, 23.751], [0.579, 1.545, 19.767], [9.884, 4.351, 17.617], [4.761, 1.503, 19.57], [8.028, 6.364, 16.552], [10.248, 6.769, 23.685], [5.001, 6.77, 23.707], [2.353, 5.465, 17.208], [10.438, 8.608, 19.501], [2.839, 8.063, 15.102], [0.731, 4.524, 16.169], [6.614, 3.635, 15.086], [9.947, 4.924, 19.582], [8.878, 3.269, 22.211], [7.99, 1.418, 19.131], [2.514, 1.521, 21.936], [10.289, 5.017, 21.733], [6.278, 0.37, 18.932], [2.516, 8.522, 21.937], [5.04, 5.023, 21.748], [3.605, 8.232, 17.815], [10.245, 10.274, 23.684], [7.76, 1.518, 21.932], [5.43, 8.752, 13.883], [5.964, 1.796, 16.041], [0.22, 10.566, 16.557], [2.525, 5.109, 19.31], [7.411, 6.459, 13.85], [5.479, 10.411, 15.738], [9.038, 2.404, 14.101], [7.235, 9.736, 13.87], [7.568, 2.252, 17.197], [8.869, 8.762, 18.2], [0.379, 6.504, 15.932], [9.416, 1.953, 12.18], [0.81, 8.856, 17.484], [3.056, 0.432, 13.581], [2.048, 7.432, 16.833], [0.146, 1.307, 14.931], [5.573, 6.83, 13.448], [2.522, 0.428, 16.349], [0.113, 4.225, 11.761], [1.074, 10.14, 19.929], [3.766, 9.761, 14.968], [7.373, 1.12, 14.438], [2.129, 2.033, 14.402], [4.621, 5.344, 14.27]]}, "run_times": ["melt and quench of 2 cells with the learned potential PET-MAD, 64 runs (166 atoms): 2,500 to 6,075 s each on 4 vCPUs (AMD EPYC, Intel Xeon).", "r²SCAN relaxation, 127 runs (166 atoms): 131 to 1,155 s each on 16 vCPUs (AMD EPYC, Intel Xeon).", "HSE06 single point, 4 runs (166 atoms): 437 to 1,219 s each on 16 vCPUs (AMD EPYC, Intel Xeon)."]}